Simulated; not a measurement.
{"material": "amorphous La₀.₆Zr₀.₄O₁.₄₆N₀.₁₆ on GaN", "family": "amorphous insulators on GaN and silicon carbide", "design": {"channel": "GaN", "host": "La", "guest": "Zr", "share": 0.4, "nitrogen": 0.1}, "what": "one periodic stack of amorphous La₀.₆Zr₀.₄O₁.₄₆N₀.₁₆ and GaN(0001), with two interfaces", "formula": "Ga120La23Zr15H18N127O63", "method": "Quenched from the melt with the learned potential PET-MAD, and partly relaxed in r²SCAN with the channel's inner planes held. The barriers use this stack's line-up, HSE06 edges for the channel, and dielectric-dependent PBE0 edges for the vibrating glass. The channel is two mirrored halves, whose backs are capped with hydrogen and face each other across a gap.", "check_against_measurements": {"summary": "Barriers for holes were compared with 18 photoemission values from three groups, mostly of simple oxides on GaN. A change of insulator within one group's values was 0.63 eV off, against 1.03 eV for predicting no change, but among the metal oxides alone it was hardly better than predicting no change. Barriers for electrons failed the same check (1.6 eV off, no better than no change), and oxynitrides, the interface's own dipole and the other properties are unchecked.", "properties": {"barrier for holes": {"bar": "missed, with an error in a change of 0.63 eV, where 0.5 was allowed and predicting no change gives 1.03", "least_change_taken_as_resolved": "0.65 eV"}}, "failed": {"barrier for electrons": "an error in a change of 1.63 eV, against a bar of 0.50 and 1.60 for predicting no change"}}, "known_limit": "Against 12 measured cases on GaN and SiC, ten of this method's conduction edges were within about 0.8 eV, as often high as low. MgO's was about 3 eV too low, and that of an oxide of Al and Ti 1.5 eV too high. So a change in the barrier for electrons between insulators was no better than predicting none.", "caveats": ["By our own rule, a cell is partly crystallised if its cations' strongest Bragg peak is over half a perfect crystal's. Glassy ones have 0.15 to 0.4 of it, and some lie between.", "The hybrid's gaps of these glasses can miss those of real films by about 2 eV either way. Silica's is 9.9 eV against a measured 8.9 (Afanas'ev and Stesmans, 2000), and MgO's barriers on GaN are 2.3 eV for holes and 0.1 for electrons, against a measured 1.2 and 2.8 (Supardan and colleagues, 2019)."], "against_photoemission": "This very pair wasn't compared. In the check's La₂O₃ on GaN, the barrier for holes is 0.97 eV below one group's measured value. Nitrogen moves the valence edge, and this design may miss by another amount.", "quench_ps": 13.8, "partly_crystallised": false, "strongest_bragg_peak_of_the_cations": 0.352, "barriers_ev": {"electrons": 2.072, "holes": -0.608}, "r2scan_gap_at_one_k_point_ev": 0.958, "largest_force_left_ev_angstrom": 0.916, "structure_from_learned_potential": {"lattice_angstrom": [[9.567, 5.524, 0.0], [-9.567, 5.524, 0.0], [0.0, 0.0, 47.095]], "sites_fractional": [["Ga", 0.9985, 0.4966, 0.5991], ["Ga", 0.1704, 0.8322, 0.5962], ["Ga", 0.0023, 0.9978, 0.5949], ["Ga", 0.169, 0.3363, 0.5949], ["Ga", 0.3311, 0.6637, 0.5996], ["Ga", 0.3319, 0.1621, 0.5841], ["Ga", 0.5014, 0.5052, 0.5961], ["Ga", 0.6676, 0.8374, 0.5986], ["Ga", 0.5046, 0.0126, 0.5963], ["Ga", 0.6686, 0.3369, 0.5843], ["Ga", 0.8348, 0.6708, 0.5977], ["Ga", 0.8378, 0.1665, 0.5955], ["N", 0.1644, 0.6616, 0.5837], ["N", 0.3351, 0.9976, 0.58], ["N", 0.1668, 0.1672, 0.5809], ["N", 0.336, 0.5036, 0.5822], ["N", 0.4991, 0.838, 0.585], ["N", 0.4987, 0.3343, 0.5806], ["N", 0.6683, 0.6709, 0.583], ["N", 0.8347, 0.9989, 0.5822], ["N", 0.6724, 0.1706, 0.5806], ["N", 0.8364, 0.5047, 0.5824], ["N", 0.0035, 0.8322, 0.5822], ["N", 0.0011, 0.3339, 0.5821], ["Ga", 0.1669, 0.6651, 0.5418], ["Ga", 0.3332, 0.9958, 0.5388], ["Ga", 0.1629, 0.1667, 0.539], ["Ga", 0.3336, 0.5016, 0.5409], ["Ga", 0.4996, 0.8324, 0.5422], ["Ga", 0.4997, 0.3362, 0.5378], ["Ga", 0.6678, 0.6685, 0.5414], ["Ga", 0.8325, 0.9988, 0.5408], ["Ga", 0.6674, 0.1637, 0.539], ["Ga", 0.8388, 0.5053, 0.5399], ["Ga", 0.0007, 0.8331, 0.5409], ["Ga", 0.9997, 0.334, 0.5409], ["N", 0.0, 0.5, 0.527], ["N", 0.1667, 0.8333, 0.527], ["N", 0.0, 0.0, 0.527], ["N", 0.1667, 0.3333, 0.527], ["N", 0.3333, 0.6667, 0.527], ["N", 0.3333, 0.1667, 0.527], ["N", 0.5, 0.5, 0.527], ["N", 0.6667, 0.8333, 0.527], ["N", 0.5, 0.0, 0.527], ["N", 0.6667, 0.3333, 0.527], ["N", 0.8333, 0.6667, 0.527], ["N", 0.8333, 0.1667, 0.527], ["Ga", 0.0, 0.5, 0.4855], ["Ga", 0.1667, 0.8333, 0.4855], ["Ga", 0.0, 0.0, 0.4855], ["Ga", 0.1667, 0.3333, 0.4855], ["Ga", 0.3333, 0.6667, 0.4855], ["Ga", 0.3333, 0.1667, 0.4855], ["Ga", 0.5, 0.5, 0.4855], ["Ga", 0.6667, 0.8333, 0.4855], ["Ga", 0.5, 0.0, 0.4855], ["Ga", 0.6667, 0.3333, 0.4855], ["Ga", 0.8333, 0.6667, 0.4855], ["Ga", 0.8333, 0.1667, 0.4855], ["N", 0.1667, 0.6667, 0.4719], ["N", 0.3333, 1.0, 0.4719], ["N", 0.1667, 0.1667, 0.4719], ["N", 0.3333, 0.5, 0.4719], ["N", 0.5, 0.8333, 0.4719], ["N", 0.5, 0.3333, 0.4719], ["N", 0.6667, 0.6667, 0.4719], ["N", 0.8333, 1.0, 0.4719], ["N", 0.6667, 0.1667, 0.4719], ["N", 0.8333, 0.5, 0.4719], ["N", 0.0, 0.8333, 0.4719], ["N", 1.0, 0.3333, 0.4719], ["Ga", 0.1667, 0.6667, 0.4303], ["Ga", 0.3333, 1.0, 0.4303], ["Ga", 0.1667, 0.1667, 0.4303], ["Ga", 0.3333, 0.5, 0.4303], ["Ga", 0.5, 0.8333, 0.4303], ["Ga", 0.5, 0.3333, 0.4303], ["Ga", 0.6667, 0.6667, 0.4303], ["Ga", 0.8333, 1.0, 0.4303], ["Ga", 0.6667, 0.1667, 0.4303], ["Ga", 0.8333, 0.5, 0.4303], ["Ga", 0.0, 0.8333, 0.4303], ["Ga", 1.0, 0.3333, 0.4303], ["N", 0.0, 0.5, 0.4167], ["N", 0.1667, 0.8333, 0.4167], ["N", 0.0, 0.0, 0.4167], ["N", 0.1667, 0.3333, 0.4167], ["N", 0.3333, 0.6667, 0.4167], ["N", 0.3333, 0.1667, 0.4167], ["N", 0.5, 0.5, 0.4167], ["N", 0.6667, 0.8333, 0.4167], ["N", 0.5, 0.0, 0.4167], ["N", 0.6667, 0.3333, 0.4167], ["N", 0.8333, 0.6667, 0.4167], ["N", 0.8333, 0.1667, 0.4167], ["Ga", 0.0, 0.5, 0.3752], ["Ga", 0.1667, 0.8333, 0.3752], ["Ga", 0.0, 0.0, 0.3752], ["Ga", 0.1667, 0.3333, 0.3752], ["Ga", 0.3333, 0.6667, 0.3752], ["Ga", 0.3333, 0.1667, 0.3752], ["Ga", 0.5, 0.5, 0.3752], ["Ga", 0.6667, 0.8333, 0.3752], ["Ga", 0.5, 0.0, 0.3752], ["Ga", 0.6667, 0.3333, 0.3752], ["Ga", 0.8333, 0.6667, 0.3752], ["Ga", 0.8333, 0.1667, 0.3752], ["N", 0.1667, 0.6667, 0.3616], ["N", 0.3333, 1.0, 0.3616], ["N", 0.1667, 0.1667, 0.3616], ["N", 0.3333, 0.5, 0.3616], ["N", 0.5, 0.8333, 0.3616], ["N", 0.5, 0.3333, 0.3616], ["N", 0.6667, 0.6667, 0.3616], ["N", 0.8333, 1.0, 0.3616], ["N", 0.6667, 0.1667, 0.3616], ["N", 0.8333, 0.5, 0.3616], ["N", 0.0, 0.8333, 0.3616], ["N", 1.0, 0.3333, 0.3616], ["H", 0.3333, 1.0, 0.3399], ["H", 0.1667, 0.1667, 0.3399], ["H", 0.3333, 0.5, 0.3399], ["H", 0.5, 0.8333, 0.3399], ["H", 0.6667, 0.6667, 0.3399], ["H", 0.6667, 0.1667, 0.3399], ["H", 0.8333, 0.5, 0.3399], ["H", 0.0, 0.8333, 0.3399], ["H", 1.0, 0.3333, 0.3399], ["Ga", 0.9975, 0.5031, 0.998], ["Ga", 0.1679, 0.8267, 0.0023], ["Ga", 0.0087, 0.9979, 0.0023], ["Ga", 0.1674, 0.334, 0.0077], ["Ga", 0.333, 0.6616, 0.0], ["Ga", 0.3337, 0.1684, 0.9999], ["Ga", 0.5066, 0.5011, 0.9972], ["Ga", 0.6627, 0.8279, 0.9993], ["Ga", 0.5003, 0.9997, 0.0072], ["Ga", 0.6673, 0.3325, 0.9963], ["Ga", 0.8355, 0.677, 0.0023], ["Ga", 0.8356, 0.1614, 0.9981], ["N", 0.1666, 0.6591, 0.0142], ["N", 0.3334, 0.0006, 0.0142], ["N", 0.17, 0.1692, 0.0154], ["N", 0.3387, 0.4983, 0.0135], ["N", 0.4972, 0.8307, 0.0138], ["N", 0.5032, 0.3333, 0.0121], ["N", 0.6629, 0.6654, 0.0145], ["N", 0.835, 0.9952, 0.0126], ["N", 0.6705, 0.1674, 0.0122], ["N", 0.8311, 0.501, 0.0122], ["N", 0.007, 0.833, 0.0161], ["N", 0.9981, 0.3343, 0.0123], ["Ga", 0.1662, 0.6649, 0.0554], ["Ga", 0.3319, 0.0002, 0.0562], ["Ga", 0.1673, 0.1657, 0.0567], ["Ga", 0.3366, 0.5015, 0.0558], ["Ga", 0.5, 0.8315, 0.056], ["Ga", 0.5014, 0.3344, 0.0541], ["Ga", 0.6658, 0.6661, 0.0554], ["Ga", 0.8331, 0.9989, 0.0546], ["Ga", 0.669, 0.1694, 0.0553], ["Ga", 0.8328, 0.5, 0.0543], ["Ga", 0.0004, 0.8328, 0.0566], ["Ga", 0.9981, 0.334, 0.0554], ["N", 0.0, 0.5, 0.0687], ["N", 0.1667, 0.8333, 0.0687], ["N", 0.0, 0.0, 0.0687], ["N", 0.1667, 0.3333, 0.0687], ["N", 0.3333, 0.6667, 0.0687], ["N", 0.3333, 0.1667, 0.0687], ["N", 0.5, 0.5, 0.0687], ["N", 0.6667, 0.8333, 0.0687], ["N", 0.5, 0.0, 0.0687], ["N", 0.6667, 0.3333, 0.0687], ["N", 0.8333, 0.6667, 0.0687], ["N", 0.8333, 0.1667, 0.0687], ["Ga", 0.0, 0.5, 0.1103], ["Ga", 0.1667, 0.8333, 0.1103], ["Ga", 0.0, 0.0, 0.1103], ["Ga", 0.1667, 0.3333, 0.1103], ["Ga", 0.3333, 0.6667, 0.1103], ["Ga", 0.3333, 0.1667, 0.1103], ["Ga", 0.5, 0.5, 0.1103], ["Ga", 0.6667, 0.8333, 0.1103], ["Ga", 0.5, 0.0, 0.1103], ["Ga", 0.6667, 0.3333, 0.1103], ["Ga", 0.8333, 0.6667, 0.1103], ["Ga", 0.8333, 0.1667, 0.1103], ["N", 0.1667, 0.6667, 0.1239], ["N", 0.3333, 1.0, 0.1239], ["N", 0.1667, 0.1667, 0.1239], ["N", 0.3333, 0.5, 0.1239], ["N", 0.5, 0.8333, 0.1239], ["N", 0.5, 0.3333, 0.1239], ["N", 0.6667, 0.6667, 0.1239], ["N", 0.8333, 1.0, 0.1239], ["N", 0.6667, 0.1667, 0.1239], ["N", 0.8333, 0.5, 0.1239], ["N", 0.0, 0.8333, 0.1239], ["N", 1.0, 0.3333, 0.1239], ["Ga", 0.1667, 0.6667, 0.1654], ["Ga", 0.3333, 1.0, 0.1654], ["Ga", 0.1667, 0.1667, 0.1654], ["Ga", 0.3333, 0.5, 0.1654], ["Ga", 0.5, 0.8333, 0.1654], ["Ga", 0.5, 0.3333, 0.1654], ["Ga", 0.6667, 0.6667, 0.1654], ["Ga", 0.8333, 1.0, 0.1654], ["Ga", 0.6667, 0.1667, 0.1654], ["Ga", 0.8333, 0.5, 0.1654], ["Ga", 0.0, 0.8333, 0.1654], ["Ga", 1.0, 0.3333, 0.1654], ["N", 0.0, 0.5, 0.179], ["N", 0.1667, 0.8333, 0.179], ["N", 0.0, 0.0, 0.179], ["N", 0.1667, 0.3333, 0.179], ["N", 0.3333, 0.6667, 0.179], ["N", 0.3333, 0.1667, 0.179], ["N", 0.5, 0.5, 0.179], ["N", 0.6667, 0.8333, 0.179], ["N", 0.5, 0.0, 0.179], ["N", 0.6667, 0.3333, 0.179], ["N", 0.8333, 0.6667, 0.179], ["N", 0.8333, 0.1667, 0.179], ["Ga", 0.0, 0.5, 0.2206], ["Ga", 0.1667, 0.8333, 0.2206], ["Ga", 0.0, 0.0, 0.2206], ["Ga", 0.1667, 0.3333, 0.2206], ["Ga", 0.3333, 0.6667, 0.2206], ["Ga", 0.3333, 0.1667, 0.2206], ["Ga", 0.5, 0.5, 0.2206], ["Ga", 0.6667, 0.8333, 0.2206], ["Ga", 0.5, 0.0, 0.2206], ["Ga", 0.6667, 0.3333, 0.2206], ["Ga", 0.8333, 0.6667, 0.2206], ["Ga", 0.8333, 0.1667, 0.2206], ["N", 0.1667, 0.6667, 0.2342], ["N", 0.3333, 1.0, 0.2342], ["N", 0.1667, 0.1667, 0.2342], ["N", 0.3333, 0.5, 0.2342], ["N", 0.5, 0.8333, 0.2342], ["N", 0.5, 0.3333, 0.2342], ["N", 0.6667, 0.6667, 0.2342], ["N", 0.8333, 1.0, 0.2342], ["N", 0.6667, 0.1667, 0.2342], ["N", 0.8333, 0.5, 0.2342], ["N", 0.0, 0.8333, 0.2342], ["N", 1.0, 0.3333, 0.2342], ["H", 0.3333, 1.0, 0.2558], ["H", 0.1667, 0.1667, 0.2558], ["H", 0.3333, 0.5, 0.2558], ["H", 0.5, 0.8333, 0.2558], ["H", 0.6667, 0.6667, 0.2558], ["H", 0.6667, 0.1667, 0.2558], ["H", 0.8333, 0.5, 0.2558], ["H", 0.0, 0.8333, 0.2558], ["H", 1.0, 0.3333, 0.2558], ["N", 0.5302, 0.5705, 0.78], ["La", 0.3148, 0.1722, 0.8417], ["N", 0.6046, 0.0518, 0.8815], ["Zr", 0.3964, 0.9276, 0.8919], ["O", 0.8399, 0.6707, 0.6362], ["O", 0.1014, 0.4597, 0.9145], ["O", 0.039, 0.9273, 0.9108], ["La", 0.6581, 0.6522, 0.6657], ["N", 0.9798, 0.1848, 0.6873], ["Zr", 0.1878, 0.6415, 0.9349], ["N", 0.8646, 0.8843, 0.6879], ["O", 0.2675, 0.6768, 0.7468], ["O", 0.9839, 0.3929, 0.7325], ["O", 0.1792, 0.3246, 0.6331], ["La", 0.0385, 0.8228, 0.6669], ["N", 0.0628, 0.704, 0.839], ["O", 0.8489, 0.1536, 0.9597], ["O", 0.6786, 0.3363, 0.957], ["La", 0.3787, 0.544, 0.8164], ["Zr", 0.8741, 0.0207, 0.6574], ["O", 0.523, 0.5145, 0.9579], ["O", 0.389, 0.7458, 0.9108], ["O", 0.8138, 0.0415, 0.823], ["La", 0.7218, 0.2866, 0.6524], ["O", 0.2752, 0.9561, 0.8638], ["O", 0.0897, 0.931, 0.7315], ["La", 0.8613, 0.9496, 0.9386], ["O", 0.998, 0.6288, 0.7493], ["O", 0.5366, 0.2962, 0.6757], ["Zr", 0.0442, 0.7998, 0.8771], ["O", 0.0556, 0.0051, 0.965], ["O", 0.2168, 0.7905, 0.6957], ["O", 0.5039, 0.8752, 0.7877], ["O", 0.6338, 0.8202, 0.9608], ["O", 0.7514, 0.455, 0.8344], ["O", 0.2209, 0.4285, 0.7745], ["Zr", 0.1256, 0.1407, 0.7081], ["Zr", 0.841, 0.4784, 0.723], ["La", 0.4004, 0.8701, 0.6601], ["O", 0.5607, 0.6632, 0.7123], ["O", 0.2107, 0.8572, 0.6338], ["Zr", 0.0241, 0.8374, 0.8125], ["O", 0.1775, 0.8817, 0.7813], ["La", 0.5115, 0.1838, 0.7185], ["O", 0.2676, 0.3462, 0.6913], ["O", 0.325, 0.654, 0.6388], ["O", 0.5527, 0.1627, 0.8249], ["O", 0.2762, 0.2188, 0.8885], ["La", 0.8072, 0.5634, 0.9374], ["Zr", 0.4988, 0.0534, 0.787], ["O", 0.3843, 0.0467, 0.921], ["Zr", 0.9457, 0.4936, 0.8369], ["La", 0.4054, 0.463, 0.7381], ["O", 0.4005, 0.1832, 0.7857], ["La", 0.1362, 0.3115, 0.8846], ["O", 0.8439, 0.731, 0.965], ["O", 0.5925, 0.7266, 0.8424], ["O", 0.9917, 0.5203, 0.9583], ["O", 0.6602, 0.4283, 0.741], ["La", 0.6147, 0.4181, 0.793], ["O", 0.9343, 0.8605, 0.8511], ["O", 0.328, 0.6315, 0.9614], ["La", 0.6505, 0.577, 0.8683], ["O", 0.6888, 0.7711, 0.9063], ["Zr", 0.2035, 0.0747, 0.768], ["O", 0.6326, 0.3495, 0.8914], ["Zr", 0.1848, 0.8118, 0.7374], ["N", 0.1184, 0.0618, 0.8075], ["O", 0.5767, 0.0025, 0.7], ["O", 0.1851, 0.8116, 0.9637], ["O", 0.9179, 0.129, 0.9027], ["O", 0.1697, 0.7814, 0.9099], ["La", 0.5073, 0.8321, 0.7349], ["O", 0.2108, 0.0655, 0.6807], ["O", 0.8141, 0.1507, 0.6342], ["O", 0.3174, 0.218, 0.7343], ["O", 0.7367, 0.9183, 0.7494], ["O", 0.5137, 0.077, 0.6328], ["Zr", 0.5088, 0.668, 0.9305], ["O", 0.4797, 0.4161, 0.8332], ["La", 0.0174, 0.2078, 0.8026], ["Zr", 0.6729, 0.2427, 0.8612], ["O", 0.8584, 0.7577, 0.7874], ["O", 0.9872, 0.4299, 0.7995], ["O", 0.1872, 0.3304, 0.8367], ["O", 0.9652, 0.4578, 0.6373], ["O", 0.5082, 0.4796, 0.6338], ["La", 0.8523, 0.2846, 0.9228], ["O", 0.8523, 0.6191, 0.6969], ["O", 0.8735, 0.6268, 0.8913], ["O", 0.3214, 0.1568, 0.9616], ["O", 0.6532, 0.168, 0.7615], ["N", 0.8866, 0.3307, 0.8651], ["La", 0.8298, 0.1447, 0.7261], ["O", 0.6807, 0.8479, 0.6381], ["O", 0.0149, 0.0024, 0.6338], ["O", 0.7654, 0.3004, 0.7], ["La", 0.3398, 0.2533, 0.652], ["Zr", 0.1875, 0.9643, 0.9395], ["La", 0.1271, 0.4263, 0.667], ["O", 0.3828, 0.9751, 0.7457], ["La", 0.8278, 0.781, 0.7336], ["O", 0.0499, 0.1385, 0.7505], ["Zr", 0.1003, 0.5095, 0.7634], ["La", 0.7541, 0.9591, 0.8686], ["O", 0.4632, 0.5096, 0.9024], ["La", 0.4514, 0.3008, 0.9242], ["La", 0.6928, 0.8317, 0.7984]]}, "structure_after_r2scan": {"lattice_angstrom": [[9.567, 5.524, 0.0], [-9.567, 5.524, 0.0], [0.0, 0.0, 47.095]], "sites_fractional": [["Ga", 0.9945, 0.4942, 0.5991], ["Ga", 0.1661, 0.8308, 0.5963], ["Ga", 0.9993, 0.9972, 0.5958], ["Ga", 0.1678, 0.3361, 0.5946], ["Ga", 0.3289, 0.6645, 0.5996], ["Ga", 0.3307, 0.1603, 0.5851], ["Ga", 0.5, 0.5072, 0.5964], ["Ga", 0.6658, 0.8366, 0.5992], ["Ga", 0.5032, 0.0129, 0.5963], ["Ga", 0.6664, 0.3352, 0.5866], ["Ga", 0.8323, 0.6703, 0.5986], ["Ga", 0.8349, 0.1651, 0.5952], ["N", 0.1613, 0.6606, 0.5835], ["N", 0.3324, 0.9957, 0.5799], ["N", 0.1656, 0.1658, 0.581], ["N", 0.3346, 0.5045, 0.5819], ["N", 0.4978, 0.8383, 0.5849], ["N", 0.4971, 0.3341, 0.5812], ["N", 0.6671, 0.671, 0.5828], ["N", 0.8327, 0.9976, 0.582], ["N", 0.6703, 0.1702, 0.5803], ["N", 0.8333, 0.5037, 0.5825], ["N", 0.0004, 0.8321, 0.5823], ["N", 0.9992, 0.3326, 0.5819], ["Ga", 0.1664, 0.665, 0.5421], ["Ga", 0.3329, 0.9958, 0.5391], ["Ga", 0.1629, 0.1664, 0.5395], ["Ga", 0.3337, 0.502, 0.5411], ["Ga", 0.4996, 0.8327, 0.5426], ["Ga", 0.5001, 0.3362, 0.5387], ["Ga", 0.6679, 0.6688, 0.5417], ["Ga", 0.8323, 0.9984, 0.5411], ["Ga", 0.6673, 0.1646, 0.5393], ["Ga", 0.8376, 0.5045, 0.5406], ["Ga", 0.0, 0.8329, 0.5413], ["Ga", 0.9995, 0.3339, 0.541], ["N", 0.0, 0.5, 0.527], ["N", 0.1667, 0.8333, 0.527], ["N", 0.0, 0.0, 0.527], ["N", 0.1667, 0.3333, 0.527], ["N", 0.3333, 0.6667, 0.527], ["N", 0.3333, 0.1667, 0.527], ["N", 0.5, 0.5, 0.527], ["N", 0.6667, 0.8333, 0.527], ["N", 0.5, 0.0, 0.527], ["N", 0.6667, 0.3333, 0.527], ["N", 0.8333, 0.6667, 0.527], ["N", 0.8333, 0.1667, 0.527], ["Ga", 0.0, 0.5, 0.4855], ["Ga", 0.1667, 0.8333, 0.4855], ["Ga", 0.0, 0.0, 0.4855], ["Ga", 0.1667, 0.3333, 0.4855], ["Ga", 0.3333, 0.6667, 0.4855], ["Ga", 0.3333, 0.1667, 0.4855], ["Ga", 0.5, 0.5, 0.4855], ["Ga", 0.6667, 0.8333, 0.4855], ["Ga", 0.5, 0.0, 0.4855], ["Ga", 0.6667, 0.3333, 0.4855], ["Ga", 0.8333, 0.6667, 0.4855], ["Ga", 0.8333, 0.1667, 0.4855], ["N", 0.1667, 0.6667, 0.4719], ["N", 0.3333, 1.0, 0.4719], ["N", 0.1667, 0.1667, 0.4719], ["N", 0.3333, 0.5, 0.4719], ["N", 0.5, 0.8333, 0.4719], ["N", 0.5, 0.3333, 0.4719], ["N", 0.6667, 0.6667, 0.4719], ["N", 0.8333, 1.0, 0.4719], ["N", 0.6667, 0.1667, 0.4719], ["N", 0.8333, 0.5, 0.4719], ["N", 0.0, 0.8333, 0.4719], ["N", 1.0, 0.3333, 0.4719], ["Ga", 0.1667, 0.6667, 0.4303], ["Ga", 0.3333, 1.0, 0.4303], ["Ga", 0.1667, 0.1667, 0.4303], ["Ga", 0.3333, 0.5, 0.4303], ["Ga", 0.5, 0.8333, 0.4303], ["Ga", 0.5, 0.3333, 0.4303], ["Ga", 0.6667, 0.6667, 0.4303], ["Ga", 0.8333, 1.0, 0.4303], ["Ga", 0.6667, 0.1667, 0.4303], ["Ga", 0.8333, 0.5, 0.4303], ["Ga", 0.0, 0.8333, 0.4303], ["Ga", 1.0, 0.3333, 0.4303], ["N", 0.0, 0.5, 0.4167], ["N", 0.1667, 0.8333, 0.4167], ["N", 0.0, 0.0, 0.4167], ["N", 0.1667, 0.3333, 0.4167], ["N", 0.3333, 0.6667, 0.4167], ["N", 0.3333, 0.1667, 0.4167], ["N", 0.5, 0.5, 0.4167], ["N", 0.6667, 0.8333, 0.4167], ["N", 0.5, 0.0, 0.4167], ["N", 0.6667, 0.3333, 0.4167], ["N", 0.8333, 0.6667, 0.4167], ["N", 0.8333, 0.1667, 0.4167], ["Ga", 0.0, 0.5, 0.3752], ["Ga", 0.1667, 0.8333, 0.3752], ["Ga", 0.0, 0.0, 0.3752], ["Ga", 0.1667, 0.3333, 0.3752], ["Ga", 0.3333, 0.6667, 0.3752], ["Ga", 0.3333, 0.1667, 0.3752], ["Ga", 0.5, 0.5, 0.3752], ["Ga", 0.6667, 0.8333, 0.3752], ["Ga", 0.5, 0.0, 0.3752], ["Ga", 0.6667, 0.3333, 0.3752], ["Ga", 0.8333, 0.6667, 0.3752], ["Ga", 0.8333, 0.1667, 0.3752], ["N", 0.1667, 0.6667, 0.3616], ["N", 0.3333, 1.0, 0.3616], ["N", 0.1667, 0.1667, 0.3616], ["N", 0.3333, 0.5, 0.3616], ["N", 0.5, 0.8333, 0.3616], ["N", 0.5, 0.3333, 0.3616], ["N", 0.6667, 0.6667, 0.3616], ["N", 0.8333, 1.0, 0.3616], ["N", 0.6667, 0.1667, 0.3616], ["N", 0.8333, 0.5, 0.3616], ["N", 0.0, 0.8333, 0.3616], ["N", 1.0, 0.3333, 0.3616], ["H", 0.3333, 1.0, 0.3399], ["H", 0.1667, 0.1667, 0.3399], ["H", 0.3333, 0.5, 0.3399], ["H", 0.5, 0.8333, 0.3399], ["H", 0.6667, 0.6667, 0.3399], ["H", 0.6667, 0.1667, 0.3399], ["H", 0.8333, 0.5, 0.3399], ["H", 0.0, 0.8333, 0.3399], ["H", 1.0, 0.3333, 0.3399], ["Ga", 0.0006, 0.5073, 0.9978], ["Ga", 0.1679, 0.8309, 0.9998], ["Ga", 0.0098, 0.0009, 0.0007], ["Ga", 0.168, 0.3353, 0.0068], ["Ga", 0.3333, 0.6635, 0.9999], ["Ga", 0.3359, 0.1699, 0.0004], ["Ga", 0.5043, 0.5011, 0.9981], ["Ga", 0.6621, 0.8281, 0.9988], ["Ga", 0.501, 0.002, 0.0059], ["Ga", 0.6732, 0.3413, 0.9952], ["Ga", 0.8341, 0.6766, 0.0017], ["Ga", 0.8348, 0.1635, 0.997], ["N", 0.1689, 0.6654, 0.0138], ["N", 0.3339, 0.001, 0.0141], ["N", 0.1704, 0.1706, 0.0153], ["N", 0.3375, 0.4998, 0.0142], ["N", 0.4981, 0.8331, 0.0138], ["N", 0.5059, 0.3353, 0.0125], ["N", 0.6624, 0.6663, 0.0147], ["N", 0.8352, 0.997, 0.0122], ["N", 0.6706, 0.1708, 0.0118], ["N", 0.8347, 0.5049, 0.0127], ["N", 0.0073, 0.836, 0.0152], ["N", 0.9989, 0.336, 0.0121], ["Ga", 0.1664, 0.6663, 0.0547], ["Ga", 0.3318, 0.9997, 0.0556], ["Ga", 0.167, 0.1658, 0.0562], ["Ga", 0.3361, 0.5013, 0.0556], ["Ga", 0.5, 0.8321, 0.0555], ["Ga", 0.502, 0.3346, 0.0539], ["Ga", 0.6658, 0.6664, 0.0552], ["Ga", 0.8333, 0.999, 0.0539], ["Ga", 0.6689, 0.1698, 0.0545], ["Ga", 0.8331, 0.5005, 0.0541], ["Ga", 0.0008, 0.8333, 0.0556], ["Ga", 0.9981, 0.3342, 0.0548], ["N", 0.0, 0.5, 0.0687], ["N", 0.1667, 0.8333, 0.0687], ["N", 0.0, 0.0, 0.0687], ["N", 0.1667, 0.3333, 0.0687], ["N", 0.3333, 0.6667, 0.0687], ["N", 0.3333, 0.1667, 0.0687], ["N", 0.5, 0.5, 0.0687], ["N", 0.6667, 0.8333, 0.0687], ["N", 0.5, 0.0, 0.0687], ["N", 0.6667, 0.3333, 0.0687], ["N", 0.8333, 0.6667, 0.0687], ["N", 0.8333, 0.1667, 0.0687], ["Ga", 0.0, 0.5, 0.1103], ["Ga", 0.1667, 0.8333, 0.1103], ["Ga", 0.0, 0.0, 0.1103], ["Ga", 0.1667, 0.3333, 0.1103], ["Ga", 0.3333, 0.6667, 0.1103], ["Ga", 0.3333, 0.1667, 0.1103], ["Ga", 0.5, 0.5, 0.1103], ["Ga", 0.6667, 0.8333, 0.1103], ["Ga", 0.5, 0.0, 0.1103], ["Ga", 0.6667, 0.3333, 0.1103], ["Ga", 0.8333, 0.6667, 0.1103], ["Ga", 0.8333, 0.1667, 0.1103], ["N", 0.1667, 0.6667, 0.1239], ["N", 0.3333, 1.0, 0.1239], ["N", 0.1667, 0.1667, 0.1239], ["N", 0.3333, 0.5, 0.1239], ["N", 0.5, 0.8333, 0.1239], ["N", 0.5, 0.3333, 0.1239], ["N", 0.6667, 0.6667, 0.1239], ["N", 0.8333, 1.0, 0.1239], ["N", 0.6667, 0.1667, 0.1239], ["N", 0.8333, 0.5, 0.1239], ["N", 0.0, 0.8333, 0.1239], ["N", 1.0, 0.3333, 0.1239], ["Ga", 0.1667, 0.6667, 0.1654], ["Ga", 0.3333, 1.0, 0.1654], ["Ga", 0.1667, 0.1667, 0.1654], ["Ga", 0.3333, 0.5, 0.1654], ["Ga", 0.5, 0.8333, 0.1654], ["Ga", 0.5, 0.3333, 0.1654], ["Ga", 0.6667, 0.6667, 0.1654], ["Ga", 0.8333, 1.0, 0.1654], ["Ga", 0.6667, 0.1667, 0.1654], ["Ga", 0.8333, 0.5, 0.1654], ["Ga", 0.0, 0.8333, 0.1654], ["Ga", 1.0, 0.3333, 0.1654], ["N", 0.0, 0.5, 0.179], ["N", 0.1667, 0.8333, 0.179], ["N", 0.0, 0.0, 0.179], ["N", 0.1667, 0.3333, 0.179], ["N", 0.3333, 0.6667, 0.179], ["N", 0.3333, 0.1667, 0.179], ["N", 0.5, 0.5, 0.179], ["N", 0.6667, 0.8333, 0.179], ["N", 0.5, 0.0, 0.179], ["N", 0.6667, 0.3333, 0.179], ["N", 0.8333, 0.6667, 0.179], ["N", 0.8333, 0.1667, 0.179], ["Ga", 0.0, 0.5, 0.2206], ["Ga", 0.1667, 0.8333, 0.2206], ["Ga", 0.0, 0.0, 0.2206], ["Ga", 0.1667, 0.3333, 0.2206], ["Ga", 0.3333, 0.6667, 0.2206], ["Ga", 0.3333, 0.1667, 0.2206], ["Ga", 0.5, 0.5, 0.2206], ["Ga", 0.6667, 0.8333, 0.2206], ["Ga", 0.5, 0.0, 0.2206], ["Ga", 0.6667, 0.3333, 0.2206], ["Ga", 0.8333, 0.6667, 0.2206], ["Ga", 0.8333, 0.1667, 0.2206], ["N", 0.1667, 0.6667, 0.2342], ["N", 0.3333, 1.0, 0.2342], ["N", 0.1667, 0.1667, 0.2342], ["N", 0.3333, 0.5, 0.2342], ["N", 0.5, 0.8333, 0.2342], ["N", 0.5, 0.3333, 0.2342], ["N", 0.6667, 0.6667, 0.2342], ["N", 0.8333, 1.0, 0.2342], ["N", 0.6667, 0.1667, 0.2342], ["N", 0.8333, 0.5, 0.2342], ["N", 0.0, 0.8333, 0.2342], ["N", 1.0, 0.3333, 0.2342], ["H", 0.3333, 1.0, 0.2558], ["H", 0.1667, 0.1667, 0.2558], ["H", 0.3333, 0.5, 0.2558], ["H", 0.5, 0.8333, 0.2558], ["H", 0.6667, 0.6667, 0.2558], ["H", 0.6667, 0.1667, 0.2558], ["H", 0.8333, 0.5, 0.2558], ["H", 0.0, 0.8333, 0.2558], ["H", 1.0, 0.3333, 0.2558], ["N", 0.5096, 0.5623, 0.7836], ["La", 0.2988, 0.1606, 0.8398], ["N", 0.6133, 0.046, 0.8829], ["Zr", 0.407, 0.926, 0.8943], ["O", 0.8371, 0.6719, 0.6368], ["O", 0.0977, 0.4634, 0.914], ["O", 0.0031, 0.8724, 0.9144], ["La", 0.6533, 0.6491, 0.668], ["N", 0.9715, 0.1906, 0.6864], ["Zr", 0.1934, 0.6452, 0.934], ["N", 0.8529, 0.8809, 0.6875], ["O", 0.2583, 0.6727, 0.7468], ["O", 0.9564, 0.3879, 0.7447], ["O", 0.1798, 0.3266, 0.6324], ["La", 0.0314, 0.8249, 0.6685], ["N", 0.0634, 0.7258, 0.8354], ["O", 0.8407, 0.154, 0.959], ["O", 0.6944, 0.3632, 0.9565], ["La", 0.3684, 0.5319, 0.8213], ["Zr", 0.8643, 0.019, 0.6581], ["O", 0.5049, 0.5042, 0.9595], ["O", 0.3953, 0.7409, 0.9115], ["O", 0.7946, 0.0293, 0.8249], ["La", 0.7218, 0.2715, 0.657], ["O", 0.2864, 0.9647, 0.8665], ["O", 0.0831, 0.9337, 0.7302], ["La", 0.8518, 0.9448, 0.9387], ["O", 0.9956, 0.64, 0.753], ["O", 0.5416, 0.3044, 0.6753], ["Zr", 0.0657, 0.8141, 0.874], ["O", 0.0543, 0.018, 0.9632], ["O", 0.2101, 0.7895, 0.6958], ["O", 0.4823, 0.8696, 0.7866], ["O", 0.6262, 0.8159, 0.9608], ["O", 0.7439, 0.4556, 0.8341], ["O", 0.2046, 0.4281, 0.7799], ["Zr", 0.1226, 0.1507, 0.7066], ["Zr", 0.8391, 0.485, 0.7272], ["La", 0.3896, 0.8762, 0.6604], ["O", 0.5439, 0.6639, 0.7135], ["O", 0.1999, 0.8577, 0.6338], ["Zr", 0.0133, 0.85, 0.8109], ["O", 0.1733, 0.898, 0.7809], ["La", 0.5065, 0.1965, 0.7198], ["O", 0.2641, 0.3513, 0.6901], ["O", 0.3166, 0.6565, 0.6384], ["O", 0.5394, 0.1538, 0.824], ["O", 0.253, 0.1643, 0.9024], ["La", 0.8598, 0.6079, 0.9331], ["Zr", 0.4761, 0.0458, 0.7862], ["O", 0.3999, 0.0382, 0.9252], ["Zr", 0.9355, 0.511, 0.8448], ["La", 0.38, 0.4735, 0.7421], ["O", 0.3859, 0.1846, 0.7863], ["La", 0.1698, 0.3112, 0.8938], ["O", 0.8341, 0.7297, 0.9653], ["O", 0.5959, 0.7173, 0.8445], ["O", 0.0047, 0.5356, 0.9592], ["O", 0.6572, 0.4356, 0.7433], ["La", 0.6011, 0.412, 0.794], ["O", 0.9684, 0.9012, 0.8525], ["O", 0.3247, 0.6277, 0.962], ["La", 0.6417, 0.5572, 0.8692], ["O", 0.6869, 0.7344, 0.9086], ["Zr", 0.1889, 0.0866, 0.7671], ["O", 0.6327, 0.3376, 0.89], ["Zr", 0.1761, 0.8142, 0.7376], ["N", 0.1059, 0.0785, 0.8059], ["O", 0.5666, 0.0156, 0.6964], ["O", 0.1815, 0.8262, 0.9614], ["O", 0.9266, 0.1279, 0.9035], ["O", 0.1756, 0.7786, 0.9076], ["La", 0.4984, 0.8418, 0.7328], ["O", 0.2106, 0.0708, 0.6803], ["O", 0.7986, 0.137, 0.6328], ["O", 0.3099, 0.2323, 0.7347], ["O", 0.7215, 0.9196, 0.7497], ["O", 0.5049, 0.0832, 0.6318], ["Zr", 0.5045, 0.6519, 0.9315], ["O", 0.4677, 0.4007, 0.8363], ["La", 0.001, 0.2276, 0.814], ["Zr", 0.6651, 0.2246, 0.8594], ["O", 0.8418, 0.7648, 0.7874], ["O", 0.0096, 0.4601, 0.809], ["O", 0.1866, 0.3139, 0.8453], ["O", 0.9563, 0.4486, 0.6366], ["O", 0.5057, 0.4873, 0.634], ["La", 0.8468, 0.2769, 0.9189], ["O", 0.8537, 0.6257, 0.6997], ["O", 0.8978, 0.6095, 0.8832], ["O", 0.3239, 0.1599, 0.9626], ["O", 0.6336, 0.1597, 0.7614], ["N", 0.8758, 0.3146, 0.862], ["La", 0.8322, 0.1532, 0.7297], ["O", 0.673, 0.8409, 0.6382], ["O", 0.0069, 0.0039, 0.6343], ["O", 0.7682, 0.3102, 0.7039], ["La", 0.3435, 0.2587, 0.6521], ["Zr", 0.1917, 0.9868, 0.9354], ["La", 0.1315, 0.4349, 0.6658], ["O", 0.3724, 0.9779, 0.7441], ["La", 0.8226, 0.7895, 0.7347], ["O", 0.0356, 0.1388, 0.7462], ["Zr", 0.095, 0.5246, 0.7705], ["La", 0.7621, 0.9492, 0.8693], ["O", 0.4342, 0.4816, 0.9037], ["La", 0.4757, 0.3005, 0.928], ["La", 0.6664, 0.825, 0.7983]]}, "definitions": "The barrier for holes is the channel's valence edge less the insulator's, and that for electrons is the insulator's conduction edge less the channel's. By our own rule, the glass's valence edge passes over one filled level for every 20 anions, which in oxides usually puts it 0.2 to 0.7 eV under the highest, and with nitrogen can put it further. Its conduction edge passes over up to as many empty levels that are spread over fewer than ten atoms.", "run_times": ["r²SCAN and HSE06 on the channel's crystal (4 atoms): 11 s on 16 vCPUs (Intel Xeon).", "melt, quench and vibrations of the glass with PET-MAD, 6 runs (97 atoms): 1,622 to 1,742 s each on 4 vCPUs (AMD EPYC).", "r²SCAN relaxation of the glass in the DFT code, 6 runs (97 atoms): 232 to 1,474 s each on 16 vCPUs (AMD EPYC, Intel Xeon).", "levels of the glass in the DFT code, once with HSE06 and twice with dielectric-dependent PBE0, 6 runs (97 atoms): 273 to 1,194 s each on 16 vCPUs (AMD EPYC, Intel Xeon).", "melt and quench of the insulator on the channel with PET-MAD, 10 runs (276 atoms): 1,231 to 2,625 s each on 16 vCPUs (AMD EPYC).", "r²SCAN relaxation of the stack in the DFT code, 10 runs (366 atoms): 362 to 1,132 s each on 16 vCPUs (AMD EPYC, Intel Xeon)."]}